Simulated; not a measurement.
{"formula": "CeOs2", "space_group": "Fd-3m", "property": "band gap", "method": {"name": "HSE06, without phonons or spin–orbit coupling", "program": "dft", "known_error": "In our tests HSE06 closed several narrow gaps, of up to 0.3 eV, and an optical one of 0.75 eV. A zero can also be false where the real crystal has a lower symmetry."}, "notes": ["The remaining notes are on the crystal's structure and ground state.", "A real form can lie above another if it is made at high pressure or temperature. DFT can also misrank two forms, as r²SCAN puts rutile above anatase, and hcp Co above bcc.", "r²SCAN leaves the 4f electron of trivalent Ce at the Fermi level, which can make an insulator a metal. A partly filled 4f shell has several states in r²SCAN, and a calculation can end in one that is up to 0.1 eV per atom above the lowest."], "caution": "The crystal's structure or ground state is in some doubt; see the notes after the results.", "structure": {"origin_choice": 2, "cell": {"a": 7.591}, "sites": [["Ce", "8a", 0.125, 0.125, 0.125], ["Os", "16d", 0.5, 0.5, 0.5]], "relaxed_in": "r²SCAN", "starting_structure": "a measured one from the Crystallography Open Database"}, "values": {"band_gap_eV": 0.0, "band_gap_with_spin_orbit_eV": null}, "measured": ["Measured: band gap 0 eV (C15 (MgCu2 type), a metal, no gap)."], "ground_state": {"method": "r²SCAN", "program": "dft", "energy_above_hull_meV_per_atom": 15, "band_gap_eV": 0.0, "band_gap_with_spin_orbit_eV": 0.0, "magnetic_order": "none"}, "notes_on_the_results": {"notes": ["HSE06 with spin–orbit coupling wasn't run, since so plain a metal would have no gap with it either.", "The remaining notes are on the crystal's structure and ground state.", "The crystal lies 15 meV per atom above another structure of this formula, one from the Materials Project in space group P6_3/mmc.", "Spin–orbit coupling takes the ground state's density of states at the Fermi level from 0.90 to 1.16 per eV per atom. So large a change may come from a sharp peak, and is then unreliable."]}, "run_times": {"this_property": ["HSE06 single point with band energies (6 atoms, 5×5×5 k-mesh, bands at 9 k-points): 78 s on 16 vCPUs (AMD EPYC)."]}}